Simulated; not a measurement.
{"series": "A free film of HfO2 with faces that come from the fluorite cube's {111}, 5 layers of cations thick, at its crystal's own lattice, with 5 × (H2O taken up) on each face of the cell", "what_changes": "the phase and its face", "about": "These values are gathered from the members' own records, and the series may have further members that aren't given here. A pair of members is compared in the methods that have both. The methods disagree on it if two put it in opposite orders, each by more than any stated margin, and it's otherwise too close to tell if one is within that margin. Signs are counted likewise. A percentage is null where the mean size is within the margin. Agreement between methods doesn't show that they're right.", "quantities": [{"quantity": "the mean surface energy of its two faces, against free H2O at 0 K, in J/m²", "methods_and_checks": ["Single points, in VASP unless another code is named, on r²SCAN+rVV10 structures that the learned potential PET-MAD searched, at 0 K with static nuclei. One-shot HSE06 is HSE06's energy and levels on r²SCAN+rVV10's orbitals, without self-consistency. r²SCAN+rVV10's adsorption energies of water, with no vibrations, against 10 heats measured on oxides' powders: 39% off on average (our mark is 25%), and 10 are too large in size; the changes between them are 59% off (mark 50%), and 26 of 33 go the right way. This missed our marks. r²SCAN+rVV10's adsorption energies of water and ammonia, with no vibrations, against 6 from thermal desorption off single faces of TiO2 and MgO: 24% off on average (our mark is 25%), and 5 are too large in size; the changes between them are 40% off (mark 50%), and 6 of 6 go the right way. This met our marks. r²SCAN+rVV10's surface energies with water, against 7 measured on powders: 62% off on average (our mark is 25%), and 0 are too large in size; the changes between them are 92% off (mark 50%), and 13 of 17 go the right way. This missed our marks. A search with twice the effort, from another seed, found a lower form, by over 0.02 J/m², in 3 of 34 films with an ending or moved ions that keep their phase. The largest gain was 0.09 J/m², or 8% of their mean surface energy. The records give the forms so found, but a film with no such start may have missed as much."], "members": [{"member": "monoclinic (P2₁/c), (-111)", "note": "Some of its molecules are on no cation, and its levels depend on how those are turned, so they aren't compared.", "r²SCAN+rVV10": -0.708, "r²SCAN": -0.688, "PBEsol": -0.826, "LDA": -1.299, "one-shot HSE06": -0.504}, {"member": "monoclinic (P2₁/c), (111)", "note": "Some of its molecules are on no cation, and its levels depend on how those are turned, so they aren't compared.", "r²SCAN+rVV10": -0.436, "r²SCAN": -0.437, "PBEsol": -0.538, "LDA": -0.967, "one-shot HSE06": -0.282}, {"member": "polar orthorhombic (Pca2₁), (111)", "note": "Its faces have over 11 μC/cm² of uncancelled charge. Some of its molecules are on no cation, and its levels depend on how those are turned, so they aren't compared."}, {"member": "tetragonal (P4₂/nmc), (101)", "note": "A film that we count as having left this phase is 0.13 J/m² lower in r²SCAN+rVV10. Any faces with which it leaves its phase are passed over, so its faces needn't be those that it has at other thicknesses. The bare film that its change counts from is only metastable, 0.09 J/m² over one that has left the phase, in r²SCAN+rVV10. Some of its molecules are on no cation, and its levels depend on how those are turned, so they aren't compared.", "r²SCAN+rVV10": -0.574, "r²SCAN": -0.569, "PBEsol": -0.628, "LDA": -1.09, "one-shot HSE06": -0.379}], "agreement": {"margin": 0.02, "all methods": {"on_each_member's_sign": {"agree": 3, "disagree": 0}, "on_each_pair's_order": {"agree": 3, "disagree": 0}}, "r²SCAN against r²SCAN+rVV10": {"on_each_member's_sign": {"agree": 3, "disagree": 0}, "on_each_pair's_order": {"agree": 3, "disagree": 0}, "mean_difference": 0.008, "mean_absolute_difference_as_percent_of_the_mean_size": 1.5, "mean_absolute_difference_in_changes_between_members_as_percent_of_their_mean_size": 7.7}, "PBEsol against r²SCAN+rVV10": {"on_each_member's_sign": {"agree": 3, "disagree": 0}, "on_each_pair's_order": {"agree": 3, "disagree": 0}, "mean_difference": -0.0913, "mean_absolute_difference_as_percent_of_the_mean_size": 15.9, "mean_absolute_difference_in_changes_between_members_as_percent_of_their_mean_size": 23.5}, "LDA against r²SCAN+rVV10": {"on_each_member's_sign": {"agree": 3, "disagree": 0}, "on_each_pair's_order": {"agree": 3, "disagree": 0}, "mean_difference": -0.546, "mean_absolute_difference_as_percent_of_the_mean_size": 95.3, "mean_absolute_difference_in_changes_between_members_as_percent_of_their_mean_size": 27.6}, "one-shot HSE06 against r²SCAN+rVV10": {"on_each_member's_sign": {"agree": 3, "disagree": 0}, "on_each_pair's_order": {"agree": 3, "disagree": 0}, "mean_difference": 0.184, "mean_absolute_difference_as_percent_of_the_mean_size": 32.2, "mean_absolute_difference_in_changes_between_members_as_percent_of_their_mean_size": 18.4}}}, {"quantity": "the film's energy over the compound's usual crystal, against free H2O at 0 K, in meV per cation", "methods_and_checks": ["Single points, in VASP unless another code is named, on r²SCAN+rVV10 structures that the learned potential PET-MAD searched, at 0 K with static nuclei. One-shot HSE06 is HSE06's energy and levels on r²SCAN+rVV10's orbitals, without self-consistency. r²SCAN+rVV10's adsorption energies of water, with no vibrations, against 10 heats measured on oxides' powders: 39% off on average (our mark is 25%), and 10 are too large in size; the changes between them are 59% off (mark 50%), and 26 of 33 go the right way. This missed our marks. r²SCAN+rVV10's adsorption energies of water and ammonia, with no vibrations, against 6 from thermal desorption off single faces of TiO2 and MgO: 24% off on average (our mark is 25%), and 5 are too large in size; the changes between them are 40% off (mark 50%), and 6 of 6 go the right way. This met our marks. r²SCAN+rVV10's surface energies with water, against 7 measured on powders: 62% off on average (our mark is 25%), and 0 are too large in size; the changes between them are 92% off (mark 50%), and 13 of 17 go the right way. This missed our marks. A search with twice the effort, from another seed, found a lower form, by over 0.02 J/m², in 3 of 34 films with an ending or moved ions that keep their phase. The largest gain was 0.09 J/m², or 8% of their mean surface energy. The records give the forms so found, but a film with no such start may have missed as much."], "members": [{"member": "monoclinic (P2₁/c), (-111)", "note": "Some of its molecules are on no cation, and its levels depend on how those are turned, so they aren't compared.", "r²SCAN+rVV10": -192.5, "r²SCAN": -187.2, "PBEsol": -224.4, "LDA": -353.1, "one-shot HSE06": -137.1}, {"member": "monoclinic (P2₁/c), (111)", "note": "Some of its molecules are on no cation, and its levels depend on how those are turned, so they aren't compared.", "r²SCAN+rVV10": -132.3, "r²SCAN": -132.5, "PBEsol": -163.2, "LDA": -293.2, "one-shot HSE06": -85.6}, {"member": "polar orthorhombic (Pca2₁), (111)", "note": "Its faces have over 11 μC/cm² of uncancelled charge. Some of its molecules are on no cation, and its levels depend on how those are turned, so they aren't compared.", "r²SCAN+rVV10": -67.6, "r²SCAN": -52.2, "PBEsol": -78.3, "LDA": -213.2, "one-shot HSE06": 3.2}, {"member": "tetragonal (P4₂/nmc), (101)", "note": "A film that we count as having left this phase is 0.13 J/m² lower in r²SCAN+rVV10. Any faces with which it leaves its phase are passed over, so its faces needn't be those that it has at other thicknesses. The bare film that its change counts from is only metastable, 0.09 J/m² over one that has left the phase, in r²SCAN+rVV10. Some of its molecules are on no cation, and its levels depend on how those are turned, so they aren't compared.", "r²SCAN+rVV10": -32.4, "r²SCAN": -11.2, "PBEsol": -40.3, "LDA": -189.6, "one-shot HSE06": 49.8}], "agreement": {"margin": 3.0, "all methods": {"on_each_member's_sign": {"agree": 2, "disagree": 2}, "on_each_pair's_order": {"agree": 6, "disagree": 0}}, "r²SCAN against r²SCAN+rVV10": {"on_each_member's_sign": {"agree": 4, "disagree": 0}, "on_each_pair's_order": {"agree": 6, "disagree": 0}, "mean_difference": 10.4, "mean_absolute_difference_as_percent_of_the_mean_size": 9.9, "mean_absolute_difference_in_changes_between_members_as_percent_of_their_mean_size": 13.6}, "PBEsol against r²SCAN+rVV10": {"on_each_member's_sign": {"agree": 4, "disagree": 0}, "on_each_pair's_order": {"agree": 6, "disagree": 0}, "mean_difference": -20.3, "mean_absolute_difference_as_percent_of_the_mean_size": 19.2, "mean_absolute_difference_in_changes_between_members_as_percent_of_their_mean_size": 16.9}, "LDA against r²SCAN+rVV10": {"on_each_member's_sign": {"agree": 4, "disagree": 0}, "on_each_pair's_order": {"agree": 6, "disagree": 0}, "mean_difference": -156.0, "mean_absolute_difference_as_percent_of_the_mean_size": 147.0, "mean_absolute_difference_in_changes_between_members_as_percent_of_their_mean_size": 9.0}, "one-shot HSE06 against r²SCAN+rVV10": {"on_each_member's_sign": {"agree": 2, "disagree": 2}, "on_each_pair's_order": {"agree": 6, "disagree": 0}, "mean_difference": 63.8, "mean_absolute_difference_as_percent_of_the_mean_size": 60.1, "mean_absolute_difference_in_changes_between_members_as_percent_of_their_mean_size": 22.4}}}, {"quantity": "the energy of the change from the bare film, against free H2O at 0 K, in eV for each (H2O taken up)", "methods_and_checks": ["Single points, in VASP unless another code is named, on r²SCAN+rVV10 structures that the learned potential PET-MAD searched, at 0 K with static nuclei. One-shot HSE06 is HSE06's energy and levels on r²SCAN+rVV10's orbitals, without self-consistency. r²SCAN+rVV10's adsorption energies of water, with no vibrations, against 10 heats measured on oxides' powders: 39% off on average (our mark is 25%), and 10 are too large in size; the changes between them are 59% off (mark 50%), and 26 of 33 go the right way. This missed our marks. r²SCAN+rVV10's adsorption energies of water and ammonia, with no vibrations, against 6 from thermal desorption off single faces of TiO2 and MgO: 24% off on average (our mark is 25%), and 5 are too large in size; the changes between them are 40% off (mark 50%), and 6 of 6 go the right way. This met our marks. r²SCAN+rVV10's surface energies with water, against 7 measured on powders: 62% off on average (our mark is 25%), and 0 are too large in size; the changes between them are 92% off (mark 50%), and 13 of 17 go the right way. This missed our marks. A search with twice the effort, from another seed, found a lower form, by over 0.02 J/m², in 3 of 34 films with an ending or moved ions that keep their phase. The largest gain was 0.09 J/m², or 8% of their mean surface energy. The records give the forms so found, but a film with no such start may have missed as much."], "members": [{"member": "monoclinic (P2₁/c), (-111)", "note": "Some of its molecules are on no cation, and its levels depend on how those are turned, so they aren't compared.", "r²SCAN+rVV10": -1.203, "r²SCAN": -1.061, "PBEsol": -1.09, "LDA": -1.466, "one-shot HSE06": -0.889}, {"member": "monoclinic (P2₁/c), (111)", "note": "Some of its molecules are on no cation, and its levels depend on how those are turned, so they aren't compared.", "r²SCAN+rVV10": -1.314, "r²SCAN": -1.167, "PBEsol": -1.176, "LDA": -1.584, "one-shot HSE06": -0.991}, {"member": "polar orthorhombic (Pca2₁), (111)", "note": "Its faces have over 11 μC/cm² of uncancelled charge. Some of its molecules are on no cation, and its levels depend on how those are turned, so they aren't compared.", "r²SCAN+rVV10": -1.213, "r²SCAN": -1.07, "PBEsol": -1.074, "LDA": -1.459, "one-shot HSE06": -0.898}, {"member": "tetragonal (P4₂/nmc), (101)", "note": "A film that we count as having left this phase is 0.13 J/m² lower in r²SCAN+rVV10. Any faces with which it leaves its phase are passed over, so its faces needn't be those that it has at other thicknesses. The bare film that its change counts from is only metastable, 0.09 J/m² over one that has left the phase, in r²SCAN+rVV10. Some of its molecules are on no cation, and its levels depend on how those are turned, so they aren't compared.", "r²SCAN+rVV10": -1.189, "r²SCAN": -1.052, "PBEsol": -1.043, "LDA": -1.433, "one-shot HSE06": -0.883}], "agreement": {"margin": 0.03, "all methods": {"on_each_member's_sign": {"agree": 4, "disagree": 0}, "on_each_pair's_order": {"agree": 3, "disagree": 0, "too_close_to_tell": 3}}, "r²SCAN against r²SCAN+rVV10": {"on_each_member's_sign": {"agree": 4, "disagree": 0}, "on_each_pair's_order": {"agree": 3, "disagree": 0, "too_close_to_tell": 3}, "mean_difference": 0.142, "mean_absolute_difference_as_percent_of_the_mean_size": 11.6, "mean_absolute_difference_in_changes_between_members_as_percent_of_their_mean_size": 8.1}, "PBEsol against r²SCAN+rVV10": {"on_each_member's_sign": {"agree": 4, "disagree": 0}, "on_each_pair's_order": {"agree": 3, "disagree": 0, "too_close_to_tell": 3}, "mean_difference": 0.134, "mean_absolute_difference_as_percent_of_the_mean_size": 10.9, "mean_absolute_difference_in_changes_between_members_as_percent_of_their_mean_size": 26.0}, "LDA against r²SCAN+rVV10": {"on_each_member's_sign": {"agree": 4, "disagree": 0}, "on_each_pair's_order": {"agree": 3, "disagree": 0, "too_close_to_tell": 3}, "mean_difference": -0.256, "mean_absolute_difference_as_percent_of_the_mean_size": 20.8, "mean_absolute_difference_in_changes_between_members_as_percent_of_their_mean_size": 24.7}, "one-shot HSE06 against r²SCAN+rVV10": {"on_each_member's_sign": {"agree": 4, "disagree": 0}, "on_each_pair's_order": {"agree": 3, "disagree": 0, "too_close_to_tell": 3}, "mean_difference": 0.315, "mean_absolute_difference_as_percent_of_the_mean_size": 25.6, "mean_absolute_difference_in_changes_between_members_as_percent_of_their_mean_size": 13.5}}}, {"quantity": "the mean surface stress, in N/m", "methods_and_checks": ["Single points, in VASP unless another code is named, on r²SCAN+rVV10 structures that the learned potential PET-MAD searched, at 0 K with static nuclei. One-shot HSE06 is HSE06's energy and levels on r²SCAN+rVV10's orbitals, without self-consistency. It hasn't been checked against measurements. A search with twice the effort, from another seed, found a lower form, by over 0.02 J/m², in 3 of 34 films with an ending or moved ions that keep their phase. The largest gain was 0.09 J/m², or 8% of their mean surface energy. The records give the forms so found, but a film with no such start may have missed as much."], "members": [{"member": "monoclinic (P2₁/c), (-111)", "note": "Some of its molecules are on no cation, and its levels depend on how those are turned, so they aren't compared.", "r²SCAN+rVV10": 1.24}, {"member": "monoclinic (P2₁/c), (111)", "note": "Some of its molecules are on no cation, and its levels depend on how those are turned, so they aren't compared.", "r²SCAN+rVV10": -0.44}, {"member": "polar orthorhombic (Pca2₁), (111)", "note": "Its faces have over 11 μC/cm² of uncancelled charge. Some of its molecules are on no cation, and its levels depend on how those are turned, so they aren't compared."}, {"member": "tetragonal (P4₂/nmc), (101)", "note": "A film that we count as having left this phase is 0.13 J/m² lower in r²SCAN+rVV10. Any faces with which it leaves its phase are passed over, so its faces needn't be those that it has at other thicknesses. The bare film that its change counts from is only metastable, 0.09 J/m² over one that has left the phase, in r²SCAN+rVV10. Some of its molecules are on no cation, and its levels depend on how those are turned, so they aren't compared.", "r²SCAN+rVV10": -1.56}]}]}